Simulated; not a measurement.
{"formula": "BaPdPtSn2", "space_group": "P4/nmm", "property": "phonon-limited electrical resistivity", "method": {"name": "An attempt at harmonic phonons and their coupling to the electrons by linear response in PBEsol, with spin–orbit coupling", "program": "dft", "known_error": "In our tests on 16 heavy metals it gave 0.6 to 1.3 times the measured resistivities, and typically 0.85 times."}, "notes": ["The second relaxation has no spin–orbit coupling.", "It's in PBEsol since we don't run r²SCAN's linear response with spin–orbit coupling."], "values": {"resistivity_300K_microohm_cm": null}, "structure": {"origin_choice": 2, "cell": {"a": 4.802, "c": 10.542}, "sites": [["Ba", "2c", 0.25, 0.25, 0.2467], ["Pd", "2a", 0.75, 0.25, 0], ["Pt", "2c", 0.25, 0.25, 0.6249], ["Sn", "2b", 0.75, 0.25, 0.5], ["Sn", "2c", 0.25, 0.25, 0.8823]], "relaxed_in": "r²SCAN", "starting_structure": "a guess, made by putting other elements into another crystal's structure, and relaxing or resizing it with learned potentials"}, "ground_state": {"method": "r²SCAN", "program": "dft", "energy_above_hull_meV_per_atom": 0, "magnetic_order": "none"}, "notes_on_the_results": {"notes": ["No value is given. In PBEsol it has an imaginary harmonic phonon, of 4.1i meV at Γ. The crystal may distort, or be held by its atoms' own motion, or the functional may be wrong. A mode this small can also come from too few k-points. Over the two modes of that frequency, Pd has 61% of the atoms' mean square displacement and Sn 36%. That displacement is 100% in the plane of a and b. Of the mean square motion between Pd and its nearest neighbours (Sn), 1% is along the bonds and the rest across them. For the linear response, the crystal was first relaxed again in PBEsol, where its volume is 2.7% smaller."]}, "run_times": {"this_property": ["PBEsol single point, 2 runs (10 atoms): 7 s (75 k-points) and 12 s (384 k-points) on 4 vCPUs (Intel Xeon).", "PBEsol relaxation (10 atoms, 192 k-points, 5 steps): 15 s on 4 vCPUs (Intel Xeon).", "PBEsol+SOC DFPT electron–phonon coupling with its ground state, Boltzmann resistivity and Eliashberg equations, stopped early after an imaginary phonon (10 atoms, 64 k-points, 8-point q-mesh): 8.1 min on 60 vCPUs (Intel Xeon).", "Together these used 8.2 vCPU-hours."]}}